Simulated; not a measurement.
{"formula": "AgScSnS4", "space_group": "Imma", "property": "Seebeck coefficient against doping and temperature", "of": {"carriers": "holes"}, "method": {"name": "Boltzmann equation at a constant relaxation time, on r²SCAN's bands with spin–orbit coupling", "program": "The DFT code and BoltzTraP2 26.3.1", "known_error": "In our tests on 18 doped crystals with gaps under 1 eV in r²SCAN, it missed 76 measured coefficients by 24 μV/K in the median, and nine in ten by under 100."}, "notes": ["The undoped values hang on the gap, and the coefficient above all on the assumption that electrons and holes have the same relaxation time. At 300 K they hold only for a perfect crystal, since a real one's defects can outnumber so few carriers.", "Each mass is that of one parabolic band with as many holes and the same conductivity or Seebeck coefficient. Those are of the holes alone, and count the undoped crystal's own among them.", "The values without an axis are for grains of all orientations side by side.", "While one sign of carrier conducts, the coefficient depends on how the relaxation time changes with energy, and not on its length. The second set of values has scattering in proportion to the density of states, which in doped crystals missed measurements by more, nearly always falling short, and sometimes had the wrong sign.", "Doping only moves the Fermi level in the static crystal's bands, which is crude at 10²¹ per cm³. Phonon drag and polarons are left out, and whether the crystal can be so doped or so heated isn't calculated.", "The remaining notes are on the crystal's structure and ground state.", "r²SCAN puts Cu's and Ag's filled d levels too high, so such a compound's gap is typically 0.6 to 1.1 eV too narrow, and can close."], "caution": "Some of these results are doubtful; see the notes after them.", "values": {"net_doping_per_cm3": [1e+18, 1e+19, 1e+20, 1e+21], "seebeck_coefficient_microvolt_per_K": {"300 K": [550, 355, 177, 74], "600 K": [-8, 428, 284, 125], "900 K": [-91, 65, 321, 159]}, "seebeck_coefficient_with_scattering_by_density_of_states_microvolt_per_K": {"300 K": [480, 292, 110, 31], "600 K": [-330, -58, 192, 62], "900 K": [-210, -234, 18, 89]}, "seebeck_coefficient_by_axis_microvolt_per_K": {"a": {"300 K": [624, 431, 252, 93], "600 K": [-165, 435, 340, 149], "900 K": [-149, -21, 346, 181]}, "b": {"300 K": [532, 335, 152, 52], "600 K": [141, 414, 248, 98], "900 K": [-28, 136, 296, 136]}, "c": {"300 K": [575, 380, 206, 84], "600 K": [-35, 448, 310, 137], "900 K": [-93, 65, 337, 166]}}, "conductivity_over_relaxation_time_1e18_per_ohm_m_s": {"300 K": [0.034, 0.34, 3.1, 25], "600 K": [0.12, 0.29, 2.7, 23], "900 K": [0.79, 0.7, 2.4, 20]}, "conductivity_over_relaxation_time_by_axis_1e18_per_ohm_m_s": {"a": {"300 K": [0.0099, 0.1, 1.1, 19], "600 K": [0.11, 0.17, 1.5, 18], "900 K": [0.81, 0.64, 1.7, 17]}, "b": {"300 K": [0.069, 0.68, 5.9, 31], "600 K": [0.14, 0.46, 4.1, 27], "900 K": [0.78, 0.78, 3.1, 23]}, "c": {"300 K": [0.023, 0.23, 2.2, 25], "600 K": [0.11, 0.25, 2.4, 24], "900 K": [0.77, 0.68, 2.3, 21]}}, "undoped_seebeck_coefficient_microvolt_per_K": {"300 K": -324, "600 K": -157, "900 K": -105}, "undoped_seebeck_coefficient_with_scattering_by_density_of_states_microvolt_per_K": {"300 K": -615, "600 K": -310, "900 K": -207}, "undoped_seebeck_coefficient_by_axis_microvolt_per_K": {"a": {"300 K": -581, "600 K": -258, "900 K": -159}, "b": {"300 K": 17, "600 K": -34, "900 K": -46}, "c": {"300 K": -428, "600 K": -176, "900 K": -108}}, "undoped_conductivity_over_relaxation_time_1e18_per_ohm_m_s": {"300 K": 0.0015, "600 K": 0.14, "900 K": 0.81}, "undoped_conductivity_over_relaxation_time_by_axis_1e18_per_ohm_m_s": {"a": {"300 K": 0.0015, "600 K": 0.15, "900 K": 0.84}, "b": {"300 K": 0.0016, "600 K": 0.14, "900 K": 0.8}, "c": {"300 K": 0.0014, "600 K": 0.14, "900 K": 0.79}}, "undoped_carriers_of_each_sign_per_cm3": {"300 K": 9900000000000000.0, "600 K": 1.1e+18, "900 K": 8e+18}, "fermi_level_below_the_valence_band_top_eV": {"300 K": [-0.1, -0.04, 0.03, 0.17], "600 K": [-0.24, -0.15, -0.03, 0.14], "900 K": [-0.3, -0.26, -0.11, 0.11]}, "conductivity_mass_in_electron_masses": {"300 K": [0.83, 0.84, 0.91, 1.1], "600 K": [1.0, 1.0, 1.1, 1.2], "900 K": [1.2, 1.2, 1.2, 1.4]}, "seebeck_mass_in_electron_masses": {"300 K": [1.6, 1.6, 1.7, 2.5], "600 K": [null, 2.0, 2.1, 2.4], "900 K": [2.2, 2.2, 2.2, 2.2]}, "highest_power_factor_over_relaxation_time_1e10_W_per_m_K2_s": {"300 K": 14, "600 K": 36, "900 K": 51}, "doping_at_that_power_factor_per_cm3": {"300 K": 8e+20, "600 K": 8e+20, "900 K": 9e+20}, "seebeck_coefficient_at_that_power_factor_microvolt_per_K": {"300 K": 82, "600 K": 139, "900 K": 165}, "with_a_coefficient_of_at_least_100_microvolt_per_K": {"highest_power_factor_over_relaxation_time_1e10_W_per_m_K2_s": {"300 K": 13}, "doping_at_that_power_factor_per_cm3": {"300 K": 5e+20}, "seebeck_coefficient_at_that_power_factor_microvolt_per_K": {"300 K": 101}}, "gap_of_these_bands_eV": 0.37}, "structure": {"cell": {"a": 7.577, "b": 7.634, "c": 10.777}, "sites": [["Ag", "4e", 0, 0.25, 0.6343], ["Sc", "4c", 0.25, 0.25, 0.25], ["Sn", "4a", 0, 0, 0], ["S", "8h", 0, 0.0203, 0.2373], ["S", "8i", 0.2323, 0.25, 0.0065]], "relaxed_in": "r²SCAN", "starting_structure": "a calculated one from the Alexandria database"}, "ground_state": {"method": "r²SCAN", "program": "dft", "energy_above_hull_meV_per_atom": 0, "magnetic_order": "none"}, "notes_on_the_results": {"notes": ["The undoped crystal's own electrons and holes change the coefficient by 10 μV/K or more up to 10¹⁹ per cm³ at 600 K and up to 10²⁰ at 900 K, and the second set's often at heavier doping and lower temperature too. Those values, of which some even have their sign reversed, hang on the gap, and on giving electrons and holes the same relaxation time. r²SCAN usually makes a gap too narrow. HSE06 gives these bands a gap of 0.92 eV.", "The bands have a gap of 0.37 eV, against a gap of 0.37 eV without spin–orbit coupling.", "Within 0.3 eV of their top, the valence bands have maxima at Γ (one valley), at Γ (one valley, 0.08 eV lower) and at Γ (one valley, 0.13 eV lower).", "The sums count the calculated bands' states within 1.2 eV of the band edges, with BoltzTraP2's limit on the Fermi function's argument (fd._FD_XMAX) set to 60. For the second set, our script finds the mean squared velocity at each energy in bins of 0.005 meV, on up to eight randomly shifted k-meshes.", "BoltzTraP2 interpolated the bands from 167 k-points that symmetry leaves distinct, and misses further points near the edges by about 2 meV. As a check, the sums were repeated with those further points in the interpolation, with other random shifts. That changes the given tables of Seebeck coefficients and conductivities by 3% or less, with a coefficient's size taken as at least 86 μV/K and at most 500. A Seebeck mass is also null where the coefficient is under 10 μV/K in size.", "The highest power factor is sought among the dopings of 10¹⁷ to 10²¹ per cm³ that give the coefficient the carriers' own sign, and leave the Fermi level within 0.5 eV of the gap. At 300 K its coefficient is under 100 μV/K in size, so the carriers' own conduction of heat would leave a poor thermoelectric."]}, "run_times": {"this_property": ["r²SCAN+SOC single point with band energies, 4 runs (14 atoms, 72 k-points): from 14 s (bands at 4 k-points) to 34 s (bands at 88 k-points) on 16 vCPUs (AMD EPYC), summing to 1.7 min.", "BoltzTraP2, band interpolation and Boltzmann transport, 2 runs (14 atoms, 9 bands): 28 s (167 irreducible k-points) and 37 s (195 irreducible k-points) on 4 vCPUs (Intel Xeon).", "BoltzTraP2, band interpolation and search for valleys (14 atoms, 9 bands, 167 irreducible k-points): 7 s on 4 vCPUs (AMD EPYC).", "Together these used 32 vCPU-minutes."]}}